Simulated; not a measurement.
{"material": "amorphous Ge₁₂Te₈₈", "family": "infrared chalcogenide glasses", "design": {"base": "Te", "second": "Ge", "second_percent": 12, "third": null, "third_percent": 0, "fourth": null, "fourth_percent": 0}, "nominal_atomic_percent": {"Ge": 12.0, "Te": 88.0}, "method": "One cell of this glass, which learned potentials quenched from the melt and DFT then relaxed. One cell's values scatter about the glass's. The melts were cooled under a load, which was chosen to bring six trial glasses near their measured densities. So fast a quench leaves more disorder than a real glass has, and the composition may really crystallise or unmix. The cells were relaxed in r²SCAN+rVV10 at one k-point, without spin, first by VASP and then more tightly by our DFT code, which moved this cell's atoms by up to 0.64 Å. The density, the neighbours, the spectrum and HSE06's levels are our DFT code's, of the cells as it left them. The moduli, the formation energy and any dielectric constant are VASP's, of the cells as VASP had left them. A cell counts as relaxed if no force is over 0.15 eV/Å. A learned potential proposes how the ions follow a strain or a field, and directions in which it slides are pinned. That can leave one cell's modulus a fifth too high. The moduli are Voigt's averages, an upper bound. Neighbours are counted within 0.4 Å of the sum of their covalent radii but not across four-membered rings, and their means are over the atoms. The mean bond length averages each kind of bond's median. The formation energy is from the elements' crystals and molecules, whose runs had their own cutoff and k-meshes, with no correction. The electrons' responses are plain r²SCAN's. The spectrum is our DFT code's, of independent electrons on a 2×2×2 mesh, with the empty bands raised by HSE06's shift. Tauc's line is fitted where α is 100,000 to 400,000 per cm. The index is at 1550 nm, from that spectrum alone. The index leaves out the defects' absorption, below the Tauc gap or under 0.25 eV in r²SCAN. A nearly gapless cell's index can be a fifth from the others'.", "check_against_measurements": {"summary": "Against measurements on chalcogenide films and glasses, this method's mean error, and its root-mean-square error in a change, were: density 3% low and 4% (32 cases, and 1 with no value); Young's modulus 14% low and 20% (32 cases); index 7% high and 11% (18 cases); dielectric constant κ 4% high and 24% (8 cases, and 2 with no value); Tauc gap 22% low and 29% (27 cases). Over amorphous materials of all sorts, they were 1% high and 2% for 50 bond lengths, and 1% high and 13% for 53 coordination numbers. Between like materials the Tauc gap did no better than predicting no change. There were too few cases to judge dielectric constant κ. No formation energy or thermal conductivity was compared. The check didn't have our DFT code's relaxation, spectra and levels, so the errors with those are untested.", "properties": {"density": {"bar": "met", "least_change_taken_as_resolved": "10%"}, "Young's modulus": {"bar": "missed, with an error in a change of 20%, against a bar of 13% and 44% for predicting no change", "least_change_taken_as_resolved": "22%"}, "refractive index": {"bar": "missed, with an error in a change of 11%, against a bar of 3.5% and 22% for predicting no change", "least_change_taken_as_resolved": "13%"}, "mean bond length": {"bar": "missed, with an error in a change of 2.7% among films, against a bar of 2% and 22% for predicting no change", "least_change_taken_as_resolved": "4%"}, "mean coordination number": {"bar": "missed, with an error in a change of 13% (15% among films), against a bar of 10% and 69% for predicting no change", "least_change_taken_as_resolved": "17%"}}, "failed": {"Tauc gap, between like materials": "an error in a change of 29%, against a bar of 9% and 24% for predicting no change"}}, "atoms_in_the_cell": {"Ge": 12, "Te": 88}, "density_g_per_cm3": 5.558, "youngs_modulus_gpa": null, "mean_coordination": 2.38, "mean_bond_length_angstrom": 2.748, "formation_energy_ev_per_atom": 0.095, "refractive_index": null, "tauc_gap_ev": 0.629, "bulk_modulus_gpa": null, "shear_modulus_gpa": null, "hse06_gap_between_levels_at_gamma_ev": null, "failures": ["It gave no response to a field. As VASP had left it, its gap in r²SCAN is under 0.25 eV, which is too narrow for a finite field."], "structure_from_the_learned_potential": {"cubic_cell_side_angstrom": 15.157, "positions_angstrom": {"Ge": [[14.33, 4.643, 11.949], [3.444, 11.094, 3.277], [12.462, 5.018, 3.749], [1.676, 15.1, 10.857], [0.298, 11.803, 11.514], [13.081, 11.706, 5.211], [12.946, 11.11, 1.307], [5.88, 10.661, 10.146], [6.705, 13.615, 8.647], [11.019, 8.707, 5.481], [0.95, 7.644, 11.843], [14.239, 8.197, 3.683]], "Te": [[1.175, 1.287, 13.061], [3.689, 8.539, 2.893], [4.684, 4.94, 1.363], [11.313, 11.504, 3.33], [2.573, 12.963, 12.02], [3.328, 9.295, 0.146], [4.529, 12.19, 8.501], [4.882, 10.051, 12.508], [4.691, 14.413, 1.685], [7.926, 4.643, 9.441], [12.685, 5.378, 10.088], [5.979, 0.402, 5.652], [11.209, 9.897, 14.828], [0.453, 2.318, 8.505], [13.758, 2.25, 12.821], [10.628, 3.375, 12.808], [1.886, 11.336, 5.415], [8.257, 5.997, 6.78], [14.821, 14.475, 9.303], [7.949, 12.339, 10.612], [6.933, 2.432, 7.52], [5.678, 11.975, 4.387], [7.465, 3.277, 12.042], [0.047, 10.081, 13.36], [7.589, 10.544, 2.76], [2.553, 3.075, 1.696], [4.693, 3.406, 12.382], [10.71, 3.39, 0.888], [4.88, 6.902, 10.672], [12.288, 15.092, 0.96], [0.907, 6.281, 4.307], [5.119, 4.837, 8.77], [3.143, 1.235, 9.123], [1.892, 4.73, 7.979], [9.861, 13.629, 0.634], [6.773, 8.475, 9.015], [13.814, 9.323, 6.043], [1.613, 4.948, 11.199], [2.662, 12.554, 1.255], [6.023, 14.039, 12.302], [3.341, 0.963, 3.422], [8.028, 8.453, 4.921], [4.628, 1.135, 14.031], [9.947, 8.178, 11.11], [2.67, 3.901, 5.356], [10.43, 0.395, 12.774], [2.157, 7.828, 7.214], [13.024, 0.251, 5.77], [10.99, 6.406, 6.984], [13.81, 4.026, 1.674], [14.057, 6.502, 13.838], [8.114, 13.966, 6.47], [7.451, 6.128, 13.824], [14.987, 1.678, 2.515], [3.637, 13.782, 5.839], [11.808, 7.407, 2.865], [5.656, 5.093, 3.974], [15.085, 9.726, 1.781], [11.804, 12.796, 7.25], [9.942, 0.196, 10.065], [7.28, 1.557, 2.905], [11.785, 2.209, 9.414], [7.394, 7.996, 0.811], [13.398, 13.429, 11.439], [6.916, 12.14, 0.334], [7.482, 0.71, 14.062], [8.059, 6.19, 2.877], [10.135, 6.401, 13.268], [14.027, 13.16, 0.102], [0.297, 1.899, 5.534], [8.088, 10.398, 7.164], [2.695, 8.901, 9.87], [15.011, 13.173, 4.351], [4.157, 9.307, 6.028], [1.086, 5.71, 0.247], [3.079, 6.935, 13.849], [9.355, 14.96, 3.263], [6.15, 0.79, 9.791], [13.973, 7.905, 9.762], [13.886, 5.428, 5.913], [10.455, 3.414, 3.795], [0.436, 10.705, 9.149], [10.717, 12.192, 13.351], [7.9, 3.17, 0.676], [12.542, 9.112, 11.964], [11.229, 2.174, 6.718], [7.456, 10.225, 13.608], [10.708, 10.225, 8.086]]}}, "structure_relaxed_by_dft": {"cubic_cell_side_angstrom": 15.348, "positions_angstrom": {"Ge": [[14.57, 4.62, 12.03], [3.553, 11.197, 3.216], [12.505, 5.103, 4.009], [1.704, 15.282, 11.084], [0.317, 11.869, 11.71], [13.304, 11.973, 5.39], [13.159, 11.168, 1.54], [5.976, 10.99, 10.356], [6.757, 13.88, 8.653], [11.201, 8.925, 5.567], [0.9, 7.713, 12.024], [14.421, 8.293, 3.85]], "Te": [[1.199, 1.362, 13.265], [3.851, 8.649, 2.872], [5.034, 4.018, 1.602], [11.551, 11.81, 3.498], [2.611, 13.073, 12.156], [3.395, 9.34, 0.098], [4.601, 12.419, 8.638], [5.044, 10.285, 12.695], [4.54, 14.537, 1.486], [7.987, 4.829, 9.76], [12.857, 5.366, 10.214], [5.976, 0.571, 5.579], [11.568, 9.504, 0.288], [0.531, 2.403, 8.508], [13.972, 2.277, 13.012], [11.025, 3.928, 13.282], [2.018, 11.46, 5.418], [8.483, 6.31, 6.878], [15.005, 14.703, 9.563], [8.038, 12.66, 10.627], [6.731, 2.521, 7.456], [5.773, 12.214, 4.258], [7.745, 3.183, 12.176], [15.226, 10.2, 13.56], [7.775, 10.795, 2.633], [2.429, 2.961, 1.798], [4.955, 3.343, 12.352], [10.818, 3.636, 0.979], [5.053, 7.4, 11.001], [12.614, 15.165, 1.012], [0.841, 6.295, 4.382], [5.287, 5.175, 9.205], [3.076, 1.214, 9.216], [2.042, 4.746, 7.953], [10.083, 13.924, 0.798], [6.815, 8.784, 9.2], [13.885, 9.514, 6.202], [1.627, 5.012, 11.204], [2.722, 12.501, 1.092], [5.832, 14.42, 12.422], [3.06, 0.645, 3.339], [8.088, 8.462, 5.07], [4.604, 1.146, 14.069], [9.984, 8.05, 11.158], [2.733, 3.99, 5.323], [10.431, 15.033, 12.89], [2.339, 7.964, 7.392], [13.162, 0.477, 5.962], [11.227, 6.681, 7.149], [13.807, 4.238, 1.843], [14.256, 6.549, 13.861], [8.04, 14.239, 6.388], [7.404, 6.29, 13.918], [14.94, 1.834, 2.533], [3.65, 13.85, 5.815], [11.972, 7.511, 3.035], [5.642, 5.284, 4.014], [0.013, 9.922, 2.072], [11.92, 13.027, 7.381], [10.373, 15.258, 10.147], [7.259, 1.669, 2.527], [12.069, 2.085, 9.691], [7.425, 8.003, 0.802], [13.666, 13.534, 11.66], [7.078, 12.145, 0.263], [7.91, 0.403, 13.909], [8.059, 6.167, 2.805], [10.168, 6.541, 13.623], [14.018, 13.044, 15.251], [0.229, 1.99, 5.577], [8.12, 10.595, 7.018], [2.616, 9.125, 9.923], [15.252, 13.423, 4.626], [4.233, 9.502, 6.071], [1.006, 5.802, 0.18], [3.218, 6.867, 14.246], [9.454, 0.048, 3.106], [6.194, 0.902, 9.705], [14.188, 7.878, 9.98], [14.107, 5.525, 6.056], [10.431, 3.6, 4.01], [0.338, 10.882, 9.299], [10.842, 11.413, 13.79], [8.053, 3.24, 0.346], [12.331, 9.42, 11.645], [11.349, 2.307, 7.028], [8.012, 10.566, 13.535], [10.715, 10.557, 8.073]]}}, "structure_as_vasp_had_left_it": {"cubic_cell_side_angstrom": 15.328, "positions_angstrom": {"Ge": [[14.533, 4.68, 12.051], [3.542, 11.216, 3.264], [12.546, 5.123, 3.799], [1.65, 15.275, 11.056], [0.352, 11.832, 11.567], [13.282, 11.909, 5.318], [13.164, 11.274, 1.425], [6.026, 10.843, 10.328], [6.797, 13.807, 8.7], [11.149, 8.846, 5.428], [1.06, 7.654, 11.964], [14.423, 8.308, 3.713]], "Te": [[1.093, 1.304, 13.266], [3.877, 8.68, 2.866], [4.797, 4.438, 1.537], [11.521, 11.776, 3.406], [2.595, 13.079, 12.129], [3.332, 9.444, 0.099], [4.655, 12.309, 8.627], [5.015, 10.178, 12.658], [4.549, 14.538, 1.533], [8.065, 4.663, 9.642], [12.871, 5.432, 10.183], [6.017, 0.495, 5.624], [11.491, 9.771, 0.045], [0.581, 2.453, 8.501], [13.881, 2.322, 12.992], [10.914, 3.939, 13.13], [2.0, 11.446, 5.452], [8.47, 6.13, 6.898], [14.977, 14.687, 9.471], [8.053, 12.566, 10.68], [6.949, 2.446, 7.513], [5.781, 12.19, 4.347], [7.734, 3.262, 12.298], [0.009, 10.189, 13.489], [7.924, 10.674, 2.803], [2.389, 2.953, 1.816], [4.941, 3.424, 12.581], [10.685, 3.614, 0.889], [5.039, 7.13, 10.832], [12.443, 15.23, 1.191], [0.89, 6.327, 4.3], [5.33, 4.947, 9.035], [3.106, 1.233, 9.251], [2.071, 4.855, 7.947], [9.946, 13.825, 0.824], [6.873, 8.644, 9.149], [13.854, 9.444, 6.1], [1.636, 4.942, 11.229], [2.637, 12.57, 1.198], [5.794, 14.364, 12.424], [3.143, 0.74, 3.393], [8.034, 8.449, 5.001], [4.565, 1.091, 14.089], [10.033, 8.103, 11.391], [2.728, 4.016, 5.322], [10.366, 15.12, 12.896], [2.293, 7.901, 7.156], [13.15, 0.461, 5.999], [11.207, 6.621, 7.045], [13.846, 4.17, 1.676], [14.33, 6.602, 13.927], [8.107, 14.169, 6.441], [7.28, 6.229, 13.921], [14.874, 1.744, 2.472], [3.721, 13.844, 5.864], [11.999, 7.53, 2.834], [5.581, 5.251, 4.096], [0.012, 9.958, 1.925], [11.888, 12.912, 7.337], [10.414, 15.218, 10.146], [7.202, 1.712, 2.671], [12.008, 2.138, 9.655], [7.411, 7.987, 0.805], [13.593, 13.378, 11.449], [6.802, 11.98, 0.523], [7.797, 0.342, 14.001], [8.023, 6.156, 2.84], [10.099, 6.532, 13.697], [13.994, 13.305, 15.308], [0.237, 1.962, 5.641], [8.137, 10.499, 7.082], [2.691, 8.928, 9.818], [15.244, 13.391, 4.619], [4.27, 9.491, 6.02], [1.12, 5.77, 0.208], [3.206, 7.011, 14.118], [9.415, 0.211, 3.2], [6.249, 0.865, 9.757], [14.144, 7.966, 9.937], [14.056, 5.566, 5.921], [10.486, 3.579, 3.895], [0.47, 10.806, 9.181], [10.665, 11.939, 13.838], [7.883, 3.355, 0.492], [12.684, 9.16, 12.096], [11.313, 2.31, 6.988], [7.779, 10.659, 13.661], [10.783, 10.39, 8.006]]}}, "notes_on_the_results": {"why_null": "Values of hse06_gap_between_levels_at_gamma_ev and refractive_index that aren't known to be sound are left out. Values of youngs_modulus_gpa, bulk_modulus_gpa and shear_modulus_gpa that aren't known to be sound are left out."}, "run_times": ["melt and quench on a learned NEP in LAMMPS, and an anneal on PET-MAD-S 1.6, 6 runs (100 atoms): 767 to 1,042 s each on 4 vCPUs (AMD EPYC, Intel Xeon).", "r²SCAN+rVV10 relaxation in our DFT code, 6 runs (100 atoms): 107 to 411 s each on 8 vCPUs (AMD EPYC, Intel Xeon).", "r²SCAN optical spectrum and HSE06 levels in our DFT code, 6 runs (100 atoms): 332 to 898 s each on 16 vCPUs (Intel Xeon)."]}